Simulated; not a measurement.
{"film": "amorphous InGaZnO₄", "defect": "an oxygen vacancy", "method": "Plane-wave PAW DFT in VASP 6.6.1, with the potentials In_d, Ga_d_GW, Zn, O and H, at 450 eV, in a periodic amorphous cell of about 72 metal atoms, made self-consistent at the one k-point (¼, ¼, ¼). Each run begins with a rough one in PBEsol, which in a charged cell gives a BRMIX warning, as it starts from neutral atoms. Every run is a single point at a structure that r²SCAN relaxed in our DFT code, in a cell that a learned potential had quenched. A defect's structure is a minimum from a search about one site. It needn't be the lowest there, nor its charge the stable one. The cell has one defect for about 100 O, and a uniform background cancels any charge. Its O are matched to the perfect film's by the least movement, which also names any vacant site, and a distance from the defect is from the nearest of that site and its H. r²SCAN and LAK are meta-GGAs, and HSE06 is a screened hybrid. A shift is a core electron's binding energy, as XPS sees it, less its element's mean in the perfect cell. An initial-state shift has no hole, and is that of the depth of r²SCAN's 1s level, for the metals too. A shift with the hole comes from the cost in total energy of taking an electron from one atom's O 1s, In 3d, Ga 2p or Zn 2p shell and out of the cell, while the valence electrons relax, without spin, and the atoms and the other core electrons are held. That cost less the 1s level's depth is set against its mean over eight O, or two atoms of that metal, drawn at random from the perfect cell, and the difference is added to the initial-state shift. A defect's cell is aligned with the perfect one on the levels of the half of the atoms that lie furthest from the defect. The atoms described are any hydroxyl's O, the nearest metal to any H on metal and, where electrons are trapped, the nearby metal or pair of metals whose spheres gain most s electrons in r²SCAN. Beside an H, those must also match the metals that hold the electrons in our DFT code. If that leaves no O or no metal, the most changed one is added, which is that within 4 Å whose 1s level the defect moves most, up or down. In, Ga and Zn count as bonded to O within 2.65, 2.35 and 2.5 Å, and to H within 2.45, 2.2 and 2.25, and H to O within 1.3.", "film's_making": "The film is modelled by 8 cubic, periodic and stoichiometric cells of 168 atoms, with no surface and no hydrogen of their own. A learned potential cooled each from a melt, at 10 K/ps from 1,900 to 700 K, at no pressure. r²SCAN relaxed the cells to zero pressure, though a cube keeps a shear stress of about 1 GPa, and aged them: it put a vacancy (neutral, and +2) or a proton at each O, or a hydride beside each metal atom, relaxed, undid that and relaxed again, and kept any form that was over 0.04 eV lower with no O–O or metal–metal bond. A wider search can still find lower ones. A sputtered or ALD film isn't made so, and its structure may differ.", "known_errors": "An initial-state shift can have the wrong sign beside a defect: in our first 450 or so defects, r²SCAN's hole added 0.4 to 1.0 eV at a hydroxyl, and took 0.3 to 1.0 eV from a metal with trapped electrons, 0.2 ± 0.1 from a hydride's metal and 0.1 ± 0.2 from an O beside a vacancy. Beside a charged defect that was alone, with no free carriers, the shifts would be roughly 0.2 eV higher for each positive charge and lower for each negative one, which can be 100% of them, and that isn't added. The few drawn atoms leave the zero of the shifts with a hole unsure by about 0.04 eV, or 8% of a shift of 0.5 eV. In five defects' cells, a cutoff of 600 eV or four k-points moved r²SCAN's shifts by at most 0.01 eV, or 2% of their mean size. Between gases, such shifts were within about 5% of those of PySCF with all electrons, though each metal had only two or three gases. No larger cell was tried, and no second code has repeated a film.", "lab_check": "Against hydroxyls' measured O 1s shifts in eight crystalline hydroxides and oxyhydroxides, r²SCAN's were 14% (0.16 eV) off on average, mostly too small, which passes our bar of 25%. LAK's and HSE06's were 12% off. In amorphous InGaZnO₄, ZnGa₂O₄ and ZnAl₂O₄, seven separations of O 1s from a metal's line, less the same in that metal's own oxide, were 92% (0.23 eV) off in r²SCAN, which misses that bar, though the sources themselves scatter by 0.1 to 0.3 eV. The shifts of metal–metal bonds in GaSe and InSe had the right sign and were 33% too small, but are too few for a test. No shift at a vacancy or a hydride was checked.", "series": "XPS shifts: oxygen vacancies in amorphous InGaZnO₄", "cell": {"name": "cell 3, site 99, from a still later search", "atoms_with_no_defect": "In24 Ga24 Zn24 O96", "side_Å": 12.92, "film's_density_g/cm³": 5.84}, "charge": "+2", "metals_about_the_vacant_site_in_the_perfect_film": "InZn2", "atoms_within_4_Å_of_the_defect_or_described_below,_by_their_numbers_in_this_cell,_xyz_in_Å": "the vacant site: 0.00 0.00 0.00; O 138: -0.64 1.24 -1.34; Zn 53: -0.75 -0.71 -1.76; O 140: 0.93 -1.47 -1.20; In 2: 1.24 1.82 0.10; Zn 65: 0.24 -0.10 2.34; O 85: 0.87 -1.84 1.72; Ga 34: -1.91 1.92 -0.18; Ga 36: 0.52 -2.67 0.12; O 159: 1.89 0.87 1.83; O 76: -0.54 2.57 0.94; O 97: -1.67 0.50 2.59; O 82: -2.64 -1.29 -1.26; O 74: 2.74 1.22 -1.18; Zn 57: 2.36 -0.69 -2.33; O 105: -3.39 0.96 0.24; O 111: -1.21 -3.40 0.08; O 153: 1.22 0.62 -3.44; Zn 54: -0.25 2.04 -3.14; Ga 29: -3.37 0.12 1.87; Ga 38: -2.85 -2.66 -0.07; Zn 69: -1.15 2.40 2.85; In 10: 2.79 -1.54 2.36; O 106: -3.26 -1.73 1.49; O 75: -1.34 -1.47 -3.46", "atoms": [{"line": "O 1s of atom 138", "is": "the most changed O within 4 Å", "neighbours_(and_how_many_O_each_metal_has)": "Ga at 1.85 Å (4 O), Zn at 1.99 Å (4 O), Zn at 2.00 Å (4 O), In at 2.44 Å (5 O)", "from_the_defect_Å": 1.94, "in_the_perfect_film": "Ga at 1.85 Å (4 O), Zn at 1.96 Å (4 O), Zn at 2.03 Å (4 O), In at 2.35 Å (6 O)", "moved_from_there_Å": 1.16, "initial-state_shift_in_r²SCAN_eV": 0.7, "of_which_the_change_from_the_perfect_film_eV": 0.49, "shift_with_the_hole_eV": {"r²SCAN": 0.6, "LAK": 0.63, "HSE06": 0.62}}, {"line": "Zn 2p of atom 53", "is": "the most changed metal within 4 Å", "neighbours": "O at 1.93, 1.96, 1.99 and 2.04 Å; nearest metal Ga at 2.97 Å", "from_the_defect_Å": 2.04, "in_the_perfect_film": "O at 1.91, 1.93, 1.96 and 2.03 Å; nearest metal Ga at 2.92 Å", "moved_from_there_Å": 0.43, "initial-state_shift_in_r²SCAN_eV": -0.01, "of_which_the_change_from_the_perfect_film_eV": 0.4, "shift_with_the_hole_eV": {"r²SCAN": 0.01, "LAK": 0.06, "HSE06": 0.0}}], "other_atoms_within_4_Å": {"columns": "the atom (and its neighbours), its distance from the defect in Å, its initial-state shift in r²SCAN, and the change in that from the perfect film, in eV", "rows": ["O 140 (GaZn2, was InGaZn) 2.12 -0.11 -0.13", "In 2 (5 O) 2.20 0.47 0.36", "Zn 65 (4 O, was 5 O) 2.36 0.28 0.32", "O 85 (InGaZn) 2.66 0.24 0.28", "Ga 34 (4 O) 2.71 0.30 0.17", "Ga 36 (4 O) 2.72 -0.15 -0.16", "O 159 (In3Zn) 2.77 -0.10 0.22", "O 76 (In2GaZn) 2.79 0.42 0.02", "O 97 (InGaZn2) 3.12 0.76 0.22", "O 82 (Ga2Zn) 3.20 -0.05 -0.01", "O 74 (In3Zn, was In4) 3.22 0.25 0.25", "Zn 57 (5 O) 3.39 -0.13 -0.16", "O 105 (Ga2Zn) 3.53 0.19 0.07", "O 111 (InGa2) 3.61 0.13 -0.04", "O 153 (In2Zn2) 3.70 -0.62 -0.33", "Zn 54 (4 O) 3.75 -0.06 -0.17", "Ga 29 (4 O) 3.86 0.33 -0.06", "Ga 38 (4 O) 3.89 0.24 -0.14", "Zn 69 (4 O) 3.90 0.03 -0.03", "In 10 (5 O) 3.97 0.23 0.15", "O 106 (Ga3) 3.97 0.70 -0.19", "O 75 (InGa2Zn, was InGaZn2) 3.99 -0.17 0.06"]}, "initial-state_shifts_in_r²SCAN_of_the_cell's_95_O": {"mean_change_from_the_perfect_film_of_the_13_within_4_Å_eV": 0.07, "greatest_eV": {"here": 0.97, "at_the_same_sites_in_the_perfect_film": 1.0}, "number_over_+0.8_eV": {"here": 1, "at_the_same_sites_in_the_perfect_film": 2}}, "rough_addition_to_the_shifts_beside_the_defect_if_it_were_alone,_with_no_background_or_free_carriers,_as_a_point_charge_in_the_film's_calculated_static_permittivity_eV": 0.4, "mean_seconds_for_one_hole_on_16_vCPUs,_with_the_last_two_starting_from_r²SCAN's_orbitals": {"the start in PBEsol": 253, "r²SCAN": 386, "LAK": 408, "HSE06": 2544}, "run_times": ["r²SCAN ground state, with core levels and field gradients, in VASP, 2 runs (167 to 168 atoms): 440 to 943 s each on 16 vCPUs (AMD EPYC).", "single points with a core hole in r²SCAN, then LAK, then HSE06, in VASP, 2 runs (167 atoms): 3,463 to 3,720 s each on 16 vCPUs (Intel Xeon).", "LAK ground state, with core levels and field gradients, in VASP (167 atoms): 740 s on 16 vCPUs (Intel Xeon).", "HSE06 ground state, with core levels and field gradients, in VASP (167 atoms): 2,877 s on 16 vCPUs (Intel Xeon)."]}